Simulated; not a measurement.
{"formula": "Y4AlSbS9", "space_group": "Aea2", "property": "spin–orbit splittings at the band edges", "method": {"name": "r²SCAN with spin–orbit coupling", "program": "dft", "known_error": "In our tests on 11 semiconductors with no atom heavier than tellurium, r²SCAN's split-off energies were typically 5% under the measured ones (in Carrier and Wei, arXiv:cond-mat/0403409), while its gaps are usually too narrow, and its spin splittings have had only one test against measurement (Sakano et al., arXiv:1205.3005)."}, "notes": ["The bands, and so the gap, were made self-consistent with spin–orbit coupling, with no atom moved.", "Coordinates of k are in the reciprocal axes of the conventional cell.", "The remaining notes are on the crystal's structure and ground state.", "The gap in r²SCAN is typically 20 to 30% too narrow, by our tests."], "structure": {"cell": {"a": 13.504, "b": 13.863, "c": 14.129}, "sites": [["Y", "8b", 0.0995, 0.1719, 0], ["Y", "8b", 0.1043, 0.1095, 0.4526], ["Y", "8b", 0.1858, 0.1653, 0.7188], ["Y", "8b", 0.1887, 0.39, 0.4916], ["Al", "8b", 0.0905, 0.3945, 0.2272], ["Sb", "8b", 0.1138, 0.4202, 0.7635], ["S", "4a", 0, 0, 0.0092], ["S", "4a", 0, 0, 0.638], ["S", "8b", 0.0124, 0.1911, 0.8197], ["S", "8b", 0.0697, 0.2538, 0.5745], ["S", "8b", 0.082, 0.0942, 0.2565], ["S", "8b", 0.0992, 0.4096, 0.9363], ["S", "8b", 0.1877, 0.3011, 0.133], ["S", "8b", 0.1962, 0.4852, 0.315], ["S", "8b", 0.2447, 0.2319, 0.3869], ["S", "8b", 0.2465, 0.0579, 0.0709]], "relaxed_in": "r²SCAN", "starting_structure": "a guess, made by putting other elements into another crystal's structure, and relaxing or resizing it with learned potentials"}, "values": {"r²SCAN_gap_without_the_coupling_eV": 2.65, "r²SCAN_gap_with_the_coupling_eV": 2.6, "valence_top_at": "near k = (0.33, 0, 0)", "conduction_bottom_at": "near k = (0.25, 0, 1)", "valence_spin_splitting_meV": 27, "conduction_spin_splitting_meV": 13}, "ground_state": {"method": "r²SCAN", "program": "dft", "energy_above_hull_meV_per_atom": 0, "magnetic_order": "none"}, "notes_on_the_results": {"notes": ["Without the coupling, neither edge is a threefold level that lies clear of the other bands, so no split-off energy is given.", "Spins at the valence edge: the band's two branches lie 27 meV apart. The edge lies 0.078 Å⁻¹ from the zone-boundary point k = (0.5, 0, 0), where time reversal makes them meet, and 17 meV higher than the band there. The mean of the two branches is higher at the edge too, and without the coupling the edge already lies 0.06 Å⁻¹ from that point. So it has been moved by something besides the splitting, and no linear coefficient describes it. Close to that point the band's branches part by 2αk, with α of 0.39 eV Å along [1 0 0] and next to nothing across it, which doesn't count as the edge's.", "Spins at the conduction edge: the band's two branches lie 13 meV apart. The edge lies 0.116 Å⁻¹ from the zone-boundary point k = (0, 0, 1), where time reversal makes them meet, and 25 meV lower than the band there. That is more than the splitting, so the edge has been moved by something else, and no linear coefficient describes it. Close to that point the band's branches part by 2αk, with α of 0.34 eV Å along [1 0 0], 0.16 along [0 1 0], and next to nothing at right angles to both, which doesn't count as the edge's."]}, "run_times": {"this_property": ["r²SCAN+SOC single point with band energies (60 atoms, 8 k-points, with a search for the band edges over many further k-points): 13 min on 16 vCPUs (Intel Xeon)."]}}